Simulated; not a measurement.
{"formula": "Ca2SiS4", "space_group": "Pnma", "property": "point defect", "of": {"defect": "P on Si's site"}, "method": {"name": "HSE06 supercell at one k-point, with the atoms held where r²SCAN left them after a search in PBEsol, and corrected for its size", "program": "VASP 6.6.1, with our DFT code for the band gap and the permittivities, and pydefect 0.10.1 for the correction"}, "notes": ["Charges from +1 to −3 were calculated, in a supercell of 56 atoms whose images lie 10.3 Å apart. There, at one mean-value k-point, away from Γ, VASP relaxed 20 defect structures with PBEsol, and then, with r²SCAN, the best at each charge that the defect held. A relaxation stops, often at its first step in the second functional, once it is predicted to gain under 4 meV more in the first or 8 meV in the second, and that gain is counted. One that runs out of steps may have up to 50 meV left. The size correction (after Kumagai and Oba) uses a static permittivity of 7.5 to 8.0 by axis.", "Only the nearest neighbours are listed, so longer bonds may be left out.", "The remaining notes are on the crystal's structure and ground state.", "The gap in r²SCAN is typically 20 to 30% too narrow, by our tests."], "caution": "Some of these results are doubtful; see the notes after them.", "structure": {"cell": {"a": 13.585, "b": 8.19, "c": 6.218}, "sites": [["Ca", "4a", 0, 0, 0], ["Ca", "4c", 0.227, 0.25, 0.4828], ["Si", "4c", 0.4067, 0.25, 0.9055], ["S", "4c", 0.0532, 0.25, 0.7223], ["S", "4c", 0.4074, 0.25, 0.2455], ["S", "8d", 0.167, 0.5438, 0.2688]], "relaxed_in": "r²SCAN", "starting_structure": "a calculated one from the Materials Project"}, "values": {"host_band_gap_eV": 4.25, "stable_charges": [1, -1, -3], "further_charges_may_be_stable": true, "transition_levels": [{"charges": "+1/-1", "above_valence_band_eV": 2.68, "below_conduction_band_eV": 1.57}, {"charges": "-1/-3", "above_valence_band_eV": 4.22, "below_conduction_band_eV": 0.03}]}, "ground_state": {"method": "r²SCAN", "program": "our DFT code", "energy_above_hull_meV_per_atom": 0, "magnetic_order": "none"}, "notes_on_the_results": {"notes": ["VASP then ran HSE06 on five of the defect's structures and on the perfect cell, with the atoms held. Those are the states that were stable in r²SCAN or might become so, and the hybrid hasn't tested any other charge. The valence-band top is the perfect cell's highest level, moved by r²SCAN's step from its k-point to the true top, and the gap of 4.3 eV is HSE06's by our DFT code.", "As the Fermi level rises through the gap, the defect's charge goes from +1 to −1, then −3. (+1/−1) lies 2.68 eV above the valence-band top and 1.57 eV below the conduction-band bottom. It takes more than one electron at once (negative U), and there the charge 0 lies 0.42 eV higher. (−1/−3) lies 4.22 eV above the valence-band top and 0.03 eV below the conduction-band bottom. It takes more than one electron at once, but there the charge −2 lies 0.04 eV higher, so near that a negative U isn't shown.", "Counting from the valence-band top, the study from r²SCAN's energies, in the same gap, has (+1/−1) at 2.61 eV; (−1/−2) at 4.13 eV; (−2/−3) at 4.18 eV.", "At a charge of +1, it has 4 S at 2.03 to 2.07 Å, where Si had 4 S at 2.11 to 2.14 Å. At a charge of −1, it has 3 S at 2.11 to 2.15 Å, where Si had 4 S at 2.11 to 2.14 Å (of which 1 S is now 3.74 Å away), and lies 0.3 Å off the site, and one S atom has moved 1.9 Å away from the defect's site. At a charge of −3, it has 2 S at 2.15 Å, where Si had 4 S at 2.11 to 2.14 Å (of which 2 S are now 3.13 to 3.55 Å away), and lies 0.7 Å off the site, and one S atom has moved 2.0 Å away from the defect's site.", "That near the conduction-band bottom, and at so high a charge, (−1/−3) may not lie in the gap at all, given the error of the correction for the cell's size.", "HSE06 often makes so wide a gap too narrow, by a few tenths of an eV or, in the widest, by over 2 eV, so levels may lie further from one edge or both than is given, and one just inside the true gap may be missed.", "The remaining notes are on the crystal's structure and ground state.", "Learned potentials relaxed some other structures of this formula and put them higher, and DFT didn't calculate them, so one may still be lower."], "on_the_method": {"known_error": "Twenty donors' levels were 0.13 eV from measured ones on average, but the eight deeper than 0.1 eV were 0.3 off and the worst 1.2."}}, "run_times": {"this_property": ["Our DFT code, r²SCAN single point (28 atoms, 18 k-points): 15 s on 4 vCPUs (Intel Xeon 6975P-C).", "Our DFT code, HSE06 single point with band energies (28 atoms, 8 k-points, bands at 1 k-point): 2.2 min on 16 vCPUs (AMD EPYC).", "Our DFT code, r²SCAN single point with band energies (28 atoms, 32 k-points, bands at 4 k-points): 11 s on 16 vCPUs (AMD EPYC).", "Our DFT code, r²SCAN DFPT Γ-point phonons, permittivity and Born charges with their ground state (28 atoms, 18 k-points, further k-points of its own for the field's response): 91 s on 16 vCPUs (AMD EPYC).", "pydefect, finite-size charge corrections, 25 runs: 2 to 3 s each on 4 vCPUs, summing to 54 s.", "Its runs, timed or not, include those on the perfect crystal, and the semilocal search for the defect's structures."]}}